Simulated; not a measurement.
{"title": "Bi in place of As, by its depth in GaAs(110)", "sort": "surface segregation", "process": "epitaxy on GaAs from the vapour, or its doping, pretreatment or contamination", "equation": "Bi (deep) + As (shallow) → Bi (shallow) + As (deep)", "surface": "GaAs(110): unreconstructed, and the face of cleavage rather than the usual one of growth. It is clean.", "series": [{"series": "surface segregation, as the dopant changes (its sublattice: anion sites; crystal: GaAs; face: (110); cover: none)", "what_changes": "the dopant", "here": "Bi"}, {"series": "surface segregation, as the face changes (dopant: Bi; its sublattice: anion sites; crystal: GaAs; cover: none)", "what_changes": "the face", "here": "(110)"}, {"series": "surface segregation, as the crystal changes (dopant: Bi; its sublattice: anion sites; face: (110); cover: none)", "what_changes": "the crystal", "here": "GaAs"}], "method": {"slab": "The slab has 9 atomic layers, and was built at the bulk's r²SCAN+rVV10 lattice constants. Its lowest layer is held, as is the underside's ending of H. The top's reconstruction and cover were chosen, and weren't tested against others. The dopant was relaxed from the lattice's sites. No other form, such as an interstitial, was searched for. For this record DFT relaxed all but the 24 held atoms of the slab's 120 (BiGa₅₄As₅₃H₁₂), in a periodic cell of 11.98 by 11.30 Å at 90° (1.35 nm²) that is 30 Å high.", "dft": "Plane-wave PAW DFT in our DFT code, with a cutoff of 510 eV (around which the plane waves fade out), a 2×2 mesh of k-points shifted from Γ by 0.5 and 0.5 of a step, Gaussian smearing of 0.02 eV and a dipole correction. Structures were converged on r²SCAN+rVV10's own forces, to 0.03 eV/Å unless a doubt says otherwise, by our optimiser, in which a learned potential only chooses the next point. Each energy is then a single point with a search for lower electronic states, magnetic ones included. The values in HSE06-D3(BJ), rev-vdW-DF2, RPBE and ωB97M-V are such single points on r²SCAN+rVV10's structures, and not those methods' own minima or saddles. RPBE has no dispersion term, so can put a state that dispersion binds, as it does a large adsorbed molecule, far too high.", "search": "Each slab was relaxed by DFT from the built lattice, with no search for rebuilt forms, so a lower form may exist."}, "known_errors": ["This sort of step missed our check against measurements. Against 6 measured segregation enthalpies on Si(001) and Ge(001), r²SCAN+rVV10 was off by 0.29 eV on average (53% of their mean size), and too low in 4. On the same structures the error was 0.30 eV (53%) in HSE06-D3(BJ), 0.26 eV (47%) in rev-vdW-DF2, 0.28 eV (51%) in RPBE. Of 9 differences over 0.3 eV between those cases, r²SCAN+rVV10 had the right sign in 8, and was off by 0.39 eV (72%) on average. The references are all one laboratory's, from growth that may not have reached equilibrium, and no compound was checked.", "On our structures, mostly of non-metals, VASP's single points repeated 133 of r²SCAN+rVV10's barriers to 0.008 eV on average (1% of their mean size), and 159 reaction energies to 0.012 eV (1%). A finer k-mesh moved such values by under 0.01 eV on average (under 1%), and by 0.17 eV at most.", "Segregation energies can depend more on the k-mesh than that average, where the dopant gives a carrier. A dopant can also give its carrier to the surface's own states, and its energy then needn't have levelled off by the deep reference's layer.", "Energies are electronic ones, extrapolated to no smearing, with no zero-point, thermal or entropy terms and no spin–orbit coupling. They hold for this slab and coverage, and the slab's size wasn't varied for this case."], "values": [{"quantity": "segregation energy to the top atomic layer", "definition": "The neutral slab's energy with the Bi atom there, less that with it in the sixth atomic layer, so it's negative where the shallower site is favoured. There is one Bi atom to 135 Å² of the face, so neither state is the dilute bulk's.", "eV": {"r²SCAN+rVV10": -0.83, "HSE06-D3(BJ)": -0.75, "rev-vdW-DF2": -0.83, "RPBE": -0.87, "ωB97M-V": -0.78}, "agreement": "The slab's 4 methods with dispersion agree on the sign, and span 0.08 eV, or 10% of r²SCAN+rVV10's value. RPBE, without dispersion, has the same sign as r²SCAN+rVV10."}, {"quantity": "segregation energy to the second atomic layer", "definition": "As for the value before, at this site.", "eV": {"r²SCAN+rVV10": -0.14, "HSE06-D3(BJ)": -0.1, "rev-vdW-DF2": -0.16, "RPBE": -0.16, "ωB97M-V": -0.1}, "agreement": "The slab's 4 methods with dispersion agree on the sign, and span 0.06 eV, or 43% of r²SCAN+rVV10's value. RPBE, without dispersion, has the same sign as r²SCAN+rVV10."}, {"quantity": "segregation energy to the third atomic layer", "definition": "As for the value before, at this site.", "eV": {"r²SCAN+rVV10": -0.12, "HSE06-D3(BJ)": -0.11, "rev-vdW-DF2": -0.13, "RPBE": -0.15, "ωB97M-V": -0.12}, "agreement": "The slab's 4 methods with dispersion agree on the sign, and span 0.02 eV, or 17% of r²SCAN+rVV10's value. RPBE, without dispersion, has the same sign as r²SCAN+rVV10."}, {"quantity": "segregation energy to the fourth atomic layer", "definition": "As for the value before, at this site.", "eV": {"r²SCAN+rVV10": -0.03, "HSE06-D3(BJ)": -0.03, "rev-vdW-DF2": -0.03, "RPBE": -0.02, "ωB97M-V": -0.02}, "agreement": "The slab's 4 methods with dispersion agree on the sign, and span 0.01 eV."}], "states": {"about": "All of these are r²SCAN+rVV10's, unless a key names another method. An atom's number is its place in the cell, and a bonded neighbour is any atom within about 1.3 times the sum of the covalent radii, which at a saddle can be a mere contact. A slab's gap and edges are those of the whole thin slab at its k-points, surface states and underside included, so they aren't the material's own. Those points omit Γ, so they can overstate even the slab's gap, and serve only to compare states. The dipole is the whole cell's, and is positive where its positive end is on top.", "each": [{"state": "Bi in the top atomic layer", "formula": "BiGa₅₄As₅₃H₁₂", "forms_relaxed_by_dft": 1, "bonded_neighbours_Å": {"Bi2": "Ga5 2.67, Ga4 2.67, Ga14 2.76"}, "bader_charges_e": {"Bi2": -0.17}, "gap_eV": {"r²SCAN+rVV10": 1.58, "HSE06-D3(BJ)": 1.95}, "band_edges_from_the_vacuum_eV": {"r²SCAN+rVV10": {"highest_filled": -5.26, "lowest_empty": -3.68}, "HSE06-D3(BJ)": {"highest_filled": -5.42, "lowest_empty": -3.47}}, "dipole_e_Å": -0.06, "positions_Å": "Bi2 3.99 1.09 23.87; Ga4 1.90 2.41 22.88; Ga5 6.09 2.41 22.88; Ga14 3.99 -0.07 21.36"}, {"state": "Bi in the second atomic layer", "formula": "BiGa₅₄As₅₃H₁₂", "forms_relaxed_by_dft": 1, "bonded_neighbours_Å": {"Bi17": "Ga5 2.64, Ga21 2.65, Ga20 2.65, Ga29 2.68"}, "bader_charges_e": {"Bi17": -0.34}, "gap_eV": {"r²SCAN+rVV10": 1.51, "HSE06-D3(BJ)": 1.88}, "band_edges_from_the_vacuum_eV": {"r²SCAN+rVV10": {"highest_filled": -5.29, "lowest_empty": -3.78}, "HSE06-D3(BJ)": {"highest_filled": -5.45, "lowest_empty": -3.57}}, "dipole_e_Å": -0.11, "positions_Å": "Ga5 5.99 2.10 23.05; Bi17 5.99 4.16 21.39; Ga20 3.86 5.73 21.41; Ga21 8.12 5.73 21.41; Ga29 5.99 2.66 19.17"}, {"state": "Bi in the third atomic layer", "formula": "BiGa₅₄As₅₃H₁₂", "forms_relaxed_by_dft": 1, "bonded_neighbours_Å": {"Bi26": "Ga29 2.64, Ga28 2.64, Ga38 2.65, Ga14 2.68"}, "bader_charges_e": {"Bi26": -0.37}, "gap_eV": {"r²SCAN+rVV10": 1.5, "HSE06-D3(BJ)": 1.87}, "band_edges_from_the_vacuum_eV": {"r²SCAN+rVV10": {"highest_filled": -5.29, "lowest_empty": -3.79}, "HSE06-D3(BJ)": {"highest_filled": -5.45, "lowest_empty": -3.58}}, "dipole_e_Å": -0.13, "positions_Å": "Ga14 3.99 -0.17 21.60; Bi26 3.99 1.28 19.34; Ga28 1.87 2.84 19.25; Ga29 6.12 2.84 19.25; Ga38 3.99 -0.18 17.14"}, {"state": "Bi in the fourth atomic layer", "formula": "BiGa₅₄As₅₃H₁₂", "forms_relaxed_by_dft": 1, "bonded_neighbours_Å": {"Bi41": "Ga44 2.63, Ga45 2.63, Ga29 2.64, Ga53 2.64"}, "bader_charges_e": {"Bi41": -0.35}, "gap_eV": {"r²SCAN+rVV10": 1.51, "HSE06-D3(BJ)": 1.87}, "band_edges_from_the_vacuum_eV": {"r²SCAN+rVV10": {"highest_filled": -5.29, "lowest_empty": -3.78}, "HSE06-D3(BJ)": {"highest_filled": -5.44, "lowest_empty": -3.57}}, "dipole_e_Å": -0.13, "positions_Å": "Ga29 5.99 2.63 19.44; Bi41 5.99 4.15 17.28; Ga44 3.86 5.69 17.29; Ga45 8.13 5.69 17.29; Ga53 5.99 2.63 15.13"}, {"state": "Bi in the sixth atomic layer", "formula": "BiGa₅₄As₅₃H₁₂", "forms_relaxed_by_dft": 1, "bonded_neighbours_Å": {"Bi65": "Ga77 2.63, Ga69 2.63, Ga68 2.63, Ga53 2.63"}, "bader_charges_e": {"Bi65": -0.37}, "gap_eV": {"r²SCAN+rVV10": 1.51, "HSE06-D3(BJ)": 1.87}, "band_edges_from_the_vacuum_eV": {"r²SCAN+rVV10": {"highest_filled": -5.29, "lowest_empty": -3.78}, "HSE06-D3(BJ)": {"highest_filled": -5.44, "lowest_empty": -3.57}}, "dipole_e_Å": -0.13, "positions_Å": "Ga53 5.99 2.63 15.46; Bi65 5.99 4.15 13.31; Ga68 3.85 5.68 13.28; Ga69 8.13 5.68 13.28; Ga77 5.99 2.63 11.17"}]}, "run_times": ["r²SCAN+rVV10 relaxation in our DFT code, with the learned potential PET-MAD choosing the steps, 5 runs (120 atoms): 173 to 398 s each on 16 vCPUs (AMD EPYC, Intel Xeon).", "r²SCAN+rVV10 single point in our DFT code, with a search for lower electronic states, 5 runs (120 atoms): 279 to 696 s each on 16 vCPUs (AMD EPYC, Intel Xeon, Intel Xeon 6975P-C).", "rev-vdW-DF2 single point in our DFT code, with a search for lower electronic states, 5 runs (120 atoms): 181 to 307 s each on 16 vCPUs (AMD EPYC, AMD EPYC 9755, Intel Xeon).", "RPBE single point in our DFT code, with a search for lower electronic states, 5 runs (120 atoms): 136 to 382 s each on 16 vCPUs (AMD EPYC, Intel Xeon).", "HSE06-D3(BJ) single point in our DFT code, with a search for lower electronic states, 5 runs (120 atoms): 699 to 817 s each on 32 vCPUs (AMD EPYC).", "ωB97M-V single point in our DFT code, with a search for lower electronic states, 5 runs (120 atoms): 2,763 to 8,995 s each on 32 vCPUs (AMD EPYC, Intel Xeon)."]}